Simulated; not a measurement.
{"material": "amorphous P₁₃Sb₈S₇₉", "nominal_atomic_percent": {"P": 13.0, "S": 79.0, "Sb": 8.0}, "how_its_cells_were_made": "A learned potential (a NEP) cooled 6 melts of about 100 atoms (starting temperature 1200 K) at 0.7 K/ps, under 0.3 GPa, and another, PET-MAD, annealed them. VASP, in r²SCAN+rVV10 without spin, then relaxed each glass's atoms and volume at 0 K. The melts were cooled under a load, which was chosen to bring six trial glasses near their measured densities. So fast a quench leaves more disorder than a real glass has, and the composition may really crystallise or unmix.", "cell": "Number 3 of 6. One cell's values scatter about the glass's.", "atoms_in_the_cell": {"P": 12, "S": 77, "Sb": 8}, "structure": {"method": "A learned potential's quench, last relaxed in r²SCAN+rVV10 by our DFT code.", "cubic_cell_side_angstrom": 13.79, "positions_angstrom": {"P": [[11.45, 8.48, 8.34], [11.0, 12.44, 7.03], [10.08, 4.54, 3.8], [11.18, 9.23, 12.45], [10.69, 0.82, 13.14], [1.59, 2.43, 1.83], [1.57, 13.57, 7.65], [6.87, 1.82, 8.68], [5.6, 0.19, 3.46], [3.47, 12.33, 11.6], [1.89, 7.86, 3.35], [7.39, 5.71, 0.46]], "S": [[2.32, 7.87, 5.37], [9.85, 10.79, 12.62], [9.21, 4.52, 5.66], [1.66, 11.01, 2.85], [10.12, 7.79, 11.27], [2.03, 5.31, 7.62], [4.64, 12.36, 2.59], [8.74, 3.49, 2.51], [9.47, 10.41, 2.02], [2.73, 1.43, 7.8], [3.67, 0.49, 11.5], [4.32, 8.34, 12.45], [4.56, 7.75, 8.52], [12.0, 0.09, 8.21], [2.45, 11.47, 9.93], [8.89, 5.23, 13.15], [1.22, 2.92, 3.82], [10.56, 13.44, 5.22], [13.09, 7.25, 0.42], [11.51, 3.03, 3.68], [4.49, 9.59, 7.62], [6.95, 13.47, 4.85], [6.49, 1.18, 1.83], [12.47, 13.53, 12.82], [11.75, 3.37, 8.52], [9.48, 11.88, 8.08], [12.46, 10.97, 6.41], [5.45, 5.44, 13.43], [0.94, 12.8, 9.6], [0.49, 4.33, 6.68], [7.61, 7.71, 1.05], [12.92, 9.82, 11.75], [10.89, 2.72, 13.35], [13.54, 0.77, 7.05], [5.29, 6.37, 7.17], [6.44, 10.26, 7.51], [0.43, 2.5, 10.72], [9.81, 8.98, 9.66], [9.51, 0.23, 11.53], [7.59, 11.22, 2.15], [6.11, 7.37, 4.05], [0.12, 3.42, 0.8], [10.62, 8.1, 6.54], [2.29, 6.21, 2.37], [10.69, 6.31, 3.22], [4.22, 1.45, 4.27], [2.13, 3.66, 10.5], [5.84, 2.57, 7.06], [5.48, 6.75, 11.84], [12.49, 6.93, 9.05], [8.89, 1.91, 8.23], [13.05, 5.63, 5.75], [8.87, 5.64, 8.78], [7.04, 4.58, 2.27], [13.02, 6.04, 12.5], [12.54, 3.64, 10.4], [11.57, 12.23, 3.9], [11.23, 8.1, 0.48], [12.79, 10.15, 8.26], [1.3, 0.39, 1.58], [5.54, 9.97, 12.82], [6.3, 13.72, 8.95], [2.64, 11.67, 13.32], [6.68, 3.07, 10.31], [1.01, 6.5, 11.61], [7.64, 8.37, 5.0], [9.91, 13.77, 1.14], [13.68, 10.17, 2.23], [3.42, 2.87, 1.17], [2.84, 9.41, 2.26], [2.24, 12.15, 6.51], [13.65, 8.62, 3.59], [6.96, 10.24, 5.51], [5.92, 8.14, 2.15], [2.25, 4.92, 12.11], [5.33, 11.22, 11.23], [10.4, 10.5, 3.82]], "Sb": [[4.84, 0.31, 6.6], [3.6, 0.13, 0.64], [7.64, 13.14, 0.53], [13.33, 4.61, 2.97], [3.47, 5.67, 5.65], [9.16, 3.54, 10.07], [11.27, 12.2, 11.11], [10.87, 5.58, 7.34]]}}, "density": {"method": "The volume that VASP's r²SCAN+rVV10 gave after the learned potential's quench.", "known_error": "It was about 4% under the measured density in 32 chalcogenide glasses and films.", "g_per_cm3": 2.42}, "thermal_conductivity": {"method": "Calculated by the harmonic theory of Allen and Feldman, in r²SCAN+rVV10 without spin, by our plane-wave PAW DFT code. That relaxed the cell's atoms again at its volume, to 0.003 eV/Å, and found its force constants by perturbation theory, at 300 eV and Γ. They were interpolated to 4×4×4 wavevectors, with the long-ranged forces of the Born charges. A mode's diffusivity sums its couplings to the others by the heat flux, and we gave that sum's delta function a Gaussian's standard deviation of 0.7 meV, which is four spacings of the lower half of the modes. The modes have Bose–Einstein statistics, and the structure is frozen at every temperature. Anharmonicity, the long free paths of sound waves, any electrons' heat and a film's interfaces are left out.", "known_error": "It usually reads low, and it failed its check on changes. For about 35 chalcogenide glasses and films at room temperature, it gave a median of about 0.75 of the measured value, and 0.6 to 1.15 for eight in ten. Most bulk selenides read about 0.7, as did Ge₂Sb₂Te₅, the best-measured film, while one laboratory's films and two Te-rich glasses mostly read high. It followed the changes among bulk Ge–Ga–Se glasses, but among like tellurides it did worse than assuming none. Other temperatures are unchecked, and many such glasses soften or crystallise below 600 K.", "at_300_k_w_per_m_k": 0.162, "along_x_y_and_z_at_300_k_w_per_m_k": [0.155, 0.157, 0.173], "by_temperature_w_per_m_k": {"100 K": 0.139, "150 K": 0.151, "200 K": 0.157, "250 K": 0.16, "300 K": 0.162, "400 K": 0.164, "500 K": 0.165, "600 K": 0.166}}, "run_times": ["r²SCAN+rVV10 relaxation, perturbation theory with a field and Allen–Feldman sums in our DFT code (97 atoms): 522 s on 16 vCPUs (AMD EPYC)."]}